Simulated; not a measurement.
{"formula": "Hf4Co4Si7", "space_group": "I4/mmm", "property": "relaxed structure and formation energy", "method": {"name": "r²SCAN", "program": "dft", "known_error": "On alloys and other crystals with few anions or none in our tests, it missed measured formation enthalpies by 0.05 eV per atom and volumes by 1.5% on average. Its competing phases and elements may have used one too. Put on one zero, their energies agreed within 0.13 meV per atom in nine of ten, but about one magnetic run in fifty ended in another state."}, "notes": ["A learned potential took the relaxation's first steps, and DFT finished it. No distortion of lower symmetry was looked for, except any that an order of spins or orbitals brings, so the crystal may be unstable against one.", "The values with spin–orbit coupling rest on a further run, with no atom moved. All the others leave it out.", "The hull is built from a list of measured and predicted phases of these elements, in the same method. Most of those were relaxed by a learned potential and then loosely by DFT, which in a few left the potential's cell as it was.", "In our tests the cohesive energies of 22 transition metals missed by 0.4 eV per atom on average, and a compound carries its elements' errors in proportion.", "The states at the Fermi level are averaged over about 0.1 eV.", "A label such as Hf1 counts that element's sites, in the structure's order.", "The formation energy is relative to hcp Hf, ferromagnetic fcc Co (lower in r²SCAN than its usual form) and diamond Si.", "Our list of phases has no other structure of this formula, so none was compared.", "r²SCAN puts the magnetic metals Cr, Fe and Co too low in energy beside many of their compounds, so one that has been made can seem unstable, most of all where that element is among its competing phases. In our tests, the formation energies of CoSb, Co₂P, Zr₂Co, HfCo₂, FeGe, FeSi and Cr₃Si lay about 0.1 to 0.2 eV per atom above measured ones, but those of Pt's alloys with Cr or Fe (CrPt₃, FePt, FePt₃ and Fe₃Pt) lay about as far below."], "values": {"formation_energy_eV_per_atom": -0.736, "energy_above_hull_meV_per_atom": 0, "cohesive_energy_eV_per_atom": 5.87, "band_gap_eV": 0.0, "states_at_fermi_level_per_eV_per_atom": 0.34, "unenhanced_sommerfeld_coefficient_mJ_per_K2_per_mol_of_atoms": 0.81, "density_g_per_cm3": 9.32, "volume_Å3_per_atom": 13.61, "magnetic_order": "none", "formation_energy_with_spin_orbit_eV_per_atom": -0.737, "band_gap_with_spin_orbit_eV": 0.0, "states_at_fermi_level_with_spin_orbit_per_eV_per_atom": 0.34, "dimensions_of_bonding": 3, "is_polar": false, "nearest_neighbours_Å": {"Co–Si": 2.34, "Si–Si": 2.35, "Hf–Si": 2.7}, "neighbours": {"Hf1": "7 Si at 2.74 to 2.83 Å, 4 Co at 3.02 Å and 6 Hf (4 at 3.15 and 2 at 3.52 Å)", "Hf2": "7 Si (3 at 2.70, 2 at 2.81 and 2 at 2.84 Å), 4 Co at 3.01 Å and 6 Hf (4 at 3.15 and 2 at 3.56 Å)", "Co": "6 Si (2 at 2.34, 2 at 2.35 and 2 at 2.38 Å), 2 Co at 2.50 Å and 4 Hf (2 at 3.01 and 2 at 3.02 Å) [distorted icosahedron]", "Si1": "2 Si at 2.49 and 2.51 Å (180° apart) and 8 Hf (4 at 2.78 and 4 at 2.81 Å)", "Si2": "4 Co at 2.34 Å and 5 Hf (2 at 2.70, 1 at 2.74 and 2 at 2.83 Å)", "Si3": "5 Si (1 at 2.35, 2 at 2.78 and 2 at 2.84 Å), 4 Co at 2.38 Å and 1 Hf at 2.70 Å", "Si4": "4 Co at 2.35 Å, 4 Hf (2 at 2.75 and 2 at 2.84 Å) and 4 Si (2 at 2.78 and 2 at 2.84 Å) [distorted icosahedron]"}, "lowest_mixture_of_other_formulas": [{"formula": "Hf2Co3Si4", "space_group": "Pbcn", "share_of_atoms": 0.75, "formation_energy_eV_per_atom": -0.7, "structure_is_from": "the Materials Project"}, {"formula": "HfSi", "space_group": "Pnma", "share_of_atoms": 0.2, "formation_energy_eV_per_atom": -0.857, "structure_is_from": "the Materials Project"}, {"formula": "CoSi2", "space_group": "Fm-3m", "share_of_atoms": 0.05, "formation_energy_eV_per_atom": -0.401, "structure_is_from": "the Materials Project"}], "energy_above_that_mixture_meV_per_atom": -19}, "structure": {"cell": {"a": 12.778, "c": 5.001}, "sites": [["Hf", "8h", 0.3624, 0.3624, 0], ["Hf", "8i", 0.1968, 0, 0], ["Co", "16k", 0.1479, 0.6479, 0.25], ["Si", "4e", 0, 0, 0.2489], ["Si", "8h", 0.2107, 0.2107, 0], ["Si", "8i", 0.4079, 0, 0], ["Si", "8j", 0.1971, 0.5, 0]], "relaxed_in": "r²SCAN", "before_relaxation": {"source": "a calculated one from the Materials Project", "space_group": "I4/mmm", "cell": {"a": 12.772, "c": 4.999}, "sites": [["Hf", "8h", 0.3623, 0.3623, 0], ["Hf", "8i", 0.1969, 0, 0], ["Co", "16k", 0.148, 0.648, 0.25], ["Si", "4e", 0, 0, 0.249], ["Si", "8h", 0.2106, 0.2106, 0], ["Si", "8i", 0.408, 0, 0], ["Si", "8j", 0.1974, 0.5, 0]]}}, "notes_on_the_results": {"notes": ["The relaxed crystal is itself among the listed phases, one from the Materials Project, and the Materials Project or the COD lists a sample in its space group.", "No lower state came from starting with parallel or opposed spins."]}, "run_times": {"relaxation_and_ground_state": ["The learned potential PET-OMat, first guess at the structure, which DFT may not use (30 atoms): 11 s on 4 vCPUs (AMD EPYC).", "r²SCAN single point, 3 runs (30 atoms): from 30 s (81 k-points, light settings) to 76 s (24 k-points, spin-polarised) on 4 vCPUs (AMD EPYC), summing to 2.4 min.", "r²SCAN single point, 9 runs: from 20 s (30 atoms, 81 k-points, spin-polarised, light settings) to 60 s (60 atoms, 40 k-points, spin-polarised, light settings) on 16 vCPUs (AMD EPYC), summing to 5.2 min.", "r²SCAN relaxation (30 atoms, 96 k-points, 5 steps): 28 s on 16 vCPUs (AMD EPYC).", "r²SCAN single point with band energies (30 atoms, 135 k-points, bands at 82 k-points): 44 s on 16 vCPUs (AMD EPYC).", "r²SCAN single point with density of states (30 atoms, 81 k-points, 648-point k-mesh for the density of states): 29 s on 16 vCPUs (AMD EPYC).", "r²SCAN+SOC single point with density of states (30 atoms, 81 k-points, 648-point k-mesh for the density of states): 2.9 min on 16 vCPUs (AMD EPYC).", "Together these used 2.8 vCPU-hours."]}}